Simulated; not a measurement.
{"formula": "CrNi5Pd2", "space_group": "I4/mmm", "property": "optical response and colour of a metal", "method": {"name": "r²SCAN", "program": "dft", "known_error": "In our tests on 21 metals, its reflectance near 633 nm missed the measured one by 4 percentage points in the median, but by 19 to 28 in copper, TiN and AuAl₂, and in an earlier test by 38 in VN."}, "notes": ["The spectrum is that of independent particles, without local fields or spin–orbit coupling. The free electrons' damping isn't calculated, but taken as 0.1 eV. The transitions between bands are smeared by 0.1 eV, and their lifetimes, which would smooth peaks and dips, are left out.", "A reflectance is a flat surface's at normal incidence, and the colour is that of its mirror reflection in daylight. They and ε are means over polarisations. The film is free-standing and has that mean ε, and the sunlight is AM1.5G. The sphere is far smaller than the wavelength, and a value for a range is a mean over photon energy.", "These are the figures of the magnetic order that is given, and can change much with that order. The plasma energy and colour can be far off if the moments are false.", "The lowest plasmon is taken as the first energy at which ε₁ rises through zero with an ε₂ under 2, or under 5 if that zero is sharp.", "The remaining notes are on the crystal's structure and ground state.", "r²SCAN puts the magnetic metals Cr, Fe and Co too low in energy beside many of their compounds, so one that has been made can seem unstable, most of all where that element is among its competing phases.", "r²SCAN can give a metal moments that are too large, or that the real one lacks, and can choose the wrong order."], "caution": "The crystal's structure or ground state is in some doubt; see the notes after the results.", "structure": {"cell": {"a": 3.65, "c": 14.362}, "sites": [["Cr", "2a", 0, 0, 0], ["Ni", "2b", 0, 0, 0.5], ["Ni", "8g", 0, 0.5, 0.1173], ["Pd", "4e", 0, 0, 0.2525]], "relaxed_in": "r²SCAN", "starting_structure": "a calculated one from the Alexandria database"}, "values": {"unscreened_plasma_energy_of_free_electrons_eV": 4.52, "least_unscreened_plasma_energy_over_polarisations_eV": 3.45, "polarisation_of_plasmon_and_onset": "across c", "lowest_plasmon_eV": null, "interband_onset_eV": null, "reflectance_percent": {"450 nm": 64, "550 nm": 69, "633 nm": 71, "650 nm": 71}, "permittivity_at_633_nm": {"ε1": -16, "ε2": 26}, "interband_ε2": {"0.5 eV": 120, "0.75 eV": 80, "1 eV": 56, "1.25 eV": 52, "1.5 eV": 40, "2 eV": 25, "3 eV": 13, "5 eV": 5.4}, "plasmonic_quality_−ε1/ε2_at_633_nm": 0.63, "colour_CIELAB": {"L*": 87, "a*": 0, "b*": 4, "C*": 4}, "sunlight_absorbed_by_an_opaque_piece_percent": 28, "daylight_through_a_10_nm_film_percent": 18, "width_of_hyperbolic_range_eV": 0.0, "absorption_of_a_small_sphere_in_water_um2_per_um3": {"400 to 700 nm": 13, "700 to 1350 nm": 2.8}, "mean_interband_ε2_from_800_to_2500_nm": 66}, "ground_state": {"method": "r²SCAN", "program": "dft", "energy_above_hull_meV_per_atom": 114, "magnetic_order": "ferromagnetic", "kind_of_order_is_decided_in_this_method": false}, "notes_on_the_results": {"notes": ["The free electrons' plasma energy is 4.52 eV (5.0 across c and 3.4 along c). The plasmon is given for light polarised across c, where the crystal conducts best. That polarisation's ε₁ first rises through zero at 8.57 eV, but with an ε₂ of 2.2 that is too damped to count as a plasmon. With such a loss a zero counts only if its width is under a fifth of its energy, and this one's width is 7.67 eV. That polarisation has no plasmon up to 24 eV.", "For light polarised across c, the ε₂ of the transitions between bands is already over 1 at 0.3 eV, the lowest energy that is looked at, so no onset is given.", "At 633 nm, depending on the polarisation, it reflects 70% across c and 73% along c, a contrast of 3 points.", "The absorption of a small sphere of it in water has no strong, clear peak between 0.5 and 5 eV, but rises to 96 μm² per μm³ by 5 eV. The sphere's plasmon needs ε₁ near −3.5 and a small ε₂.", "From 0.91 eV to 1.20 eV, ε₁ is negative for one polarisation and positive for another, and that is the widest of several such stretches. But to count as hyperbolic it has to be larger in size than ε₂ in both, and no such range is 0.05 eV wide. Within that stretch it comes nearest at 1.08 eV, where ε is −30 + 53i across c and 8.0 + 64i along c.", "The remaining notes are on the crystal's structure and ground state.", "The magnetic order is undecided, since the lowest states are too close to rank with confidence."]}, "run_times": {"this_property": ["r²SCAN single point with independent-particle optics (8 atoms, 1,024 k-points, 512-point k-mesh for the optics, 146 bands, k·p interpolation between the k-points, spin-polarised): 4.5 min on 4 vCPUs (AMD EPYC)."]}}